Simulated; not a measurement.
{"formula": "MgHfO3", "space_group": "R-3", "property": "effective masses", "method": {"name": "r²SCAN without spin–orbit coupling or phonons, as the bare bands' conductivity masses, averaged over each edge's carriers at 300 K", "program": "The DFT code and BoltzTraP2 26.3.1", "known_error": "We have no test on bands as narrow as its holes', whose masses depend strongly on the functional, and whose real carriers often hop as small polarons, while in our tests the electrons' masses of 12 semiconductors were 8% off HSE06's."}, "notes": ["A carrier's mass is the harmonic mean over directions.", "The distance to the next band is the least at one k-point, among the states within 0.1 eV of the edge.", "Coordinates of k are in the reciprocal axes of the conventional cell.", "The remaining notes are on the crystal's structure and ground state.", "The gap in r²SCAN is typically 20 to 30% too narrow, by our tests."], "caution": "The crystal's structure or ground state is in some doubt; see the notes after the results.", "structure": {"cell": {"a": 5.303, "c": 14.121}, "sites": [["Mg", "6c", 0, 0, 0.145], ["Hf", "6c", 0, 0, 0.3564], ["O", "18f", 0.0057, 0.3028, 0.2513]], "relaxed_in": "r²SCAN", "starting_structure": "a calculated one from the Alexandria database"}, "values": {"electron_mass_mₑ": 2.8, "electron_masses_by_direction_mₑ": {"in the ab plane": 2.1, "along c": 6.7}, "electron_density_of_states_mass_mₑ": 12, "effective_density_of_conduction_states_at_300_K_per_cm3": 1e+21, "conduction_bottom_at": "near k = (0.22, 0.34, 0.58)", "distance_to_the_next_conduction_band_eV": 0.25, "hole_mass_mₑ": 4.4, "hole_masses_by_direction_mₑ": {"in the ab plane": 4.7, "along c": 3.9}, "hole_density_of_states_mass_mₑ": 19, "effective_density_of_valence_states_at_300_K_per_cm3": 2.1e+21, "valence_top_at": "near k = (0.29, 0.24, 0.38)", "distance_to_the_next_valence_band_eV": 0.0}, "ground_state": {"method": "r²SCAN", "program": "dft", "energy_above_hull_meV_per_atom": 56, "magnetic_order": "none"}, "notes_on_the_results": {"notes": ["The remaining notes are on the crystal's structure and ground state.", "Another structure of this formula, one from Alexandria in space group R3c, lies 24 meV per atom below the crystal."]}, "run_times": {"this_property": ["r²SCAN single point with band energies, 2 runs (10 atoms, 98 k-points): 6 s (bands at 2 k-points) and 10 s (bands at 78 k-points) on 4 vCPUs (AMD EPYC).", "r²SCAN single point with band energies, 4 runs (10 atoms, 98 k-points): from 9 s (bands at 286 k-points) to 12 s (bands at 273 k-points) on 16 vCPUs (AMD EPYC), summing to 39 s.", "BoltzTraP2, band interpolation and Boltzmann transport (10 atoms, 7 bands, 597 irreducible k-points): 9 s on 4 vCPUs (AMD EPYC).", "Together these used 12 vCPU-minutes."]}}